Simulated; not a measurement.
{"formula": "La2Au7Zn12", "space_group": "P-3", "property": "Bader charges", "method": {"name": "r²SCAN, with Bader's analysis of the density", "program": "our DFT code", "known_error": "In our tests on over 100 crystals, our DFT code's and VASP's mean charges of an element differed by 0.01 e in the median, and by about 0.3 e at most, in perchlorates, where our DFT code's match a calculation with all the electrons."}, "notes": ["Sites are numbered by element in the order of the structure's list, and are given only where an element's atoms differ by 0.05 e or more.", "A Bader charge is not an oxidation state: in a salt it's usually smaller, and in an alloy it also counts how the atoms share the space.", "Our own script averages the atoms' charges, and gives any maximum of the density on a bond between two like atoms of a non-metal or metalloid to those atoms.", "Electrons between the atoms, as in an electride, count as an atom's unless the density has a maximum there.", "The values leave out spin–orbit coupling."], "values": {"mean_charges_e": {"La": 1.66, "Au": -1.1, "Zn": 0.36}, "charges_of_unlike_sites_e": {"Au1": -0.81, "Au2": -1.14, "Zn1": 0.31, "Zn2": 0.42}, "mean_basin_volumes_Å3": {"La": 22.3, "Au": 24.6, "Zn": 14.4}}, "structure": {"cell": {"a": 10.231, "c": 4.296}, "sites": [["La", "2d", "1/3", "2/3", 0.2521], ["Au", "1a", 0, 0, 0], ["Au", "6g", 0.1137, 0.4063, 0.7484], ["Zn", "6g", 0.0501, 0.6216, 0.752], ["Zn", "6g", 0.1278, 0.8615, 0.2556]], "relaxed_in": "r²SCAN", "starting_structure": "a calculated one from the Alexandria database"}, "ground_state": {"method": "r²SCAN", "program": "our DFT code", "energy_above_hull_meV_per_atom": 48, "magnetic_order": "none"}, "run_times": {"this_property": ["Our DFT code, r²SCAN single point with Bader charges (21 atoms, 300 k-points): 22 s on 16 vCPUs (AMD EPYC)."]}}